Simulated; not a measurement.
{"formula": "Rb6TeO6", "space_group": "R-3", "property": "elastic stiffness", "method": {"name": "r²SCAN, from the stresses under strains of about 1% with the atoms relaxed, at 0 K", "program": "dft", "known_error": "In our tests of r²SCAN on semiconductors and insulators without moments, the bulk modulus was typically 6% from the measured one (167 crystals), and the shear modulus 4%, mostly too high (57)."}, "notes": ["The constants are the independent ones, in Voigt's notation, with x along a and y in the plane of a and b.", "The first three moduli are a polycrystal's, as Hill's means of Reuss's and Voigt's bounds, and they give the sound speeds and the Debye temperature. The hydrostatic bulk modulus is a single crystal's, in the limit of zero pressure. The minimum conductivity is Cahill's estimate of what vibrations alone would carry in the same solid fully disordered, at high temperature, and isn't the crystal's.", "An elastically stable crystal can still have unstable vibrations.", "The values leave out spin–orbit coupling.", "The remaining notes are on the crystal's structure and ground state.", "The gap in r²SCAN is typically 20 to 30% too narrow, by our tests."], "caution": "Some of these results are doubtful; see the notes after them.", "values": {"bulk_modulus_GPa": 24.4, "shear_modulus_GPa": 14.6, "young_modulus_GPa": 36.5, "poisson_ratio": 0.25, "elastically_stable": true, "elastic_constants_GPa": {"C11": 50.6, "C12": 14.7, "C13": 17.5, "C33": 27.6, "C44": 21.0, "C14": 8.2, "C15": -6.6}, "density_g_per_cm3": 4.57, "hydrostatic_bulk_modulus_GPa": 23.5, "bulk_modulus_bounds_GPa": [23.5, 25.4], "shear_modulus_bounds_GPa": [11.9, 17.3], "universal_anisotropy_index": 2.3, "bulk_over_shear_modulus": 1.68, "young_moduli_along_x_y_z_GPa": [31.9, 31.9, 18.2], "linear_compressibilities_along_x_y_z_per_TPa": [8.49, 8.49, 25.5], "longitudinal_sound_speed_km_per_s": 3.1, "transverse_sound_speed_km_per_s": 1.79, "mean_sound_speed_km_per_s": 1.98, "debye_temperature_K": 215, "minimum_lattice_thermal_conductivity_W_per_m_K": 0.49}, "structure": {"cell": {"a": 10.278, "c": 8.767}, "sites": [["Rb", "18f", 0.0466, 0.2537, 0.6664], ["Te", "3a", 0, 0, 0], ["O", "18f", 0.0317, 0.1707, 0.1306]], "relaxed_in": "r²SCAN", "starting_structure": "a calculated one, made by putting other elements into a structure from the Materials Project or the Crystallography Open Database and relaxing it with the learned potential PET-OMat"}, "ground_state": {"method": "r²SCAN", "program": "dft", "energy_above_hull_meV_per_atom": 4, "magnetic_order": "none"}, "notes_on_the_results": {"notes": ["The crystal is so anisotropic that its polycrystal's shear modulus, and what follows from that, is only a rough guide."]}, "run_times": {"this_property": ["r²SCAN relaxation in a fixed cell for the elastic constants, 5 runs (13 atoms, 100 k-points): from 9 s to 19 s (both of those: 4 steps) on 16 vCPUs, summing to 58 s."]}}